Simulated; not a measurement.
{"formula": "Sc9In3N2", "space_group": "P-3m1", "property": "magnetic moments under pressure", "method": {"name": "r²SCAN, from cells of slightly less and more volume with the shape and atoms relaxed, at 0 K", "program": "dft", "known_error": "In our tests of r²SCAN on three strongly magnetic metals, the net moment's fall with pressure was within 12% of the measured one in two of them, but three times too small in YFe₂, and in 29 crystals whose d ln m/d ln V was 1 or more, another meta-GGA found no magnetic order in half, and typically differed by a factor of two in the rest."}, "caution": "The crystal's structure or ground state is in some doubt; see the notes after the results.", "structure": {"cell": {"a": 6.338, "c": 7.782}, "sites": [["Sc", "3e", 0.5, 0, 0], ["Sc", "6i", 0.1697, 0.8303, 0.3294], ["In", "1a", 0, 0, 0], ["In", "2d", "1/3", "2/3", 0.6652], ["N", "2d", "1/3", "2/3", 0.162]], "relaxed_in": "r²SCAN", "starting_structure": "a calculated one from the Alexandria database"}, "values": {"log_moment_slope_with_log_volume": 0.72, "hydrostatic_bulk_modulus_GPa": 90.7}, "ground_state": {"method": "r²SCAN", "program": "dft", "energy_above_hull_meV_per_atom": 29, "magnetic_order": "ferromagnetic", "kind_of_order_is_decided_in_this_method": false}, "notes_on_the_results": {"notes": ["With 2% less and more volume (steps of 0.02 in ln V), and the shape and atoms relaxed, in the same magnetic order, the pressure changes by +1.89 and −1.74 GPa, which is a bulk modulus of 90.7 GPa. Each 1% of volume changes a by 0.33% and c by 0.33%.", "The integral of the spin density's size, which is 0.21 μB per atom, changes by −1.50% when squeezed and by +1.40% when stretched, so d ln m/d ln V is 0.72. The net moment changes by −0.034 and +0.030 μB per formula unit.", "The remaining notes are on the crystal's structure and ground state.", "The magnetic order is undecided, since the lowest states are too close to rank with confidence. DFT often gives a metal weak moments that the real one lacks, so this one's may not be real."]}, "run_times": {"this_property": ["r²SCAN relaxation in a fixed cell, 5 runs (14 atoms, 448 k-points, spin-polarised): from 24 s (1 step) to 49 s (4 steps) on 16 vCPUs (AMD EPYC), summing to 3.0 min."]}}